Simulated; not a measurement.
{"formula": "CuSn2", "space_group": "I4/mcm", "property": "electric field gradients and quadrupole couplings", "method": {"name": "r²SCAN", "program": "dft", "known_error": "In our tests on 74 crystals, 83 quadrupole couplings of various elements lay typically 10% from the measured ones, and within 25% four times in five, though small ones can be far off."}, "notes": ["The gradients are for atoms at rest. Vzz is the tensor's principal value of largest size. A coupling is the size of eQVzz/h, for the isotope's tabulated quadrupole moment Q (Stone, IAEA, INDC(NDS)-0833, 2021).", "Spin–orbit coupling is left out, which can move the gradients at and beside Sn. In our tests it moved some heavy elements' by next to nothing, and Bi's in Bi₂Se₃ by over half.", "The remaining notes are on the crystal's structure and ground state.", "r²SCAN puts grey tin, the reference for Sn, about 0.1 eV per atom too far below white tin, the metal (against the real difference in Mehl et al., arXiv:2010.07168). So a metal's formation energy can be about 0.1 eV too high for each Sn atom, as our fit to measured intermetallics also finds, with a wide scatter. That changes its energy above the hull only where elemental Sn is a competing phase."], "caution": "Some of these results are doubtful; see the notes after them.", "structure": {"cell": {"a": 6.774, "c": 5.434}, "sites": [["Cu", "4a", 0, 0, 0.25], ["Sn", "8h", 0.164, 0.664, 0]], "relaxed_in": "r²SCAN", "starting_structure": "a calculated one from the Alexandria database"}, "values": {"sites": {"Cu": {"Vzz_1e21_V_per_m2": -1.68, "asymmetry": 0.0, "Vzz_axis": "along c (towards a neighbouring Cu)", "isotope": "63Cu", "quadrupole_coupling_size_MHz": 8.95, "highest_NQR_line_MHz": 4.48}, "Sn": {"Vzz_1e21_V_per_m2": -4.11, "asymmetry": 0.22}}}, "ground_state": {"method": "r²SCAN", "program": "dft", "energy_above_hull_meV_per_atom": 156, "magnetic_order": "none"}, "notes_on_the_results": {"notes": ["By Löwdin's projections, Cu's d orbitals hold 9.74 electrons, and dxy + dx²−y² − (dxz + dyz)/2 − dz² is −0.02, with z along the axis of Vzz. These counts move charge from anions to cations, so they compare only between sites with like neighbours, and to about 0.03 electron. A positive imbalance makes Vzz more positive, but uneven p orbitals, which aren't counted, often outweigh it.", "At Sn, a coarser mesh of k-points may change the gradient by up to a quarter, or by 0.04 × 10²¹ V/m² where it is small.", "The remaining notes are on the crystal's structure and ground state.", "Another structure of this formula, one from Alexandria in space group R-3m, lies 63 meV per atom below the crystal."]}, "run_times": {"this_property": ["r²SCAN single point with electric field gradients (6 atoms, 15×15×15 k-mesh): 19 s on 16 vCPUs (Intel Xeon).", "r²SCAN single point with electric field gradients (6 atoms, 1,536 k-points): 24 s on 4 vCPUs (Intel Xeon).", "r²SCAN single point (6 atoms, 9×9×9 k-mesh): 16 s on 4 vCPUs (Intel Xeon).", "Together these used 7.7 vCPU-minutes."]}}